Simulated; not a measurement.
{"formula": "TiNbSnC", "space_group": "P6_3mc", "property": "plasma frequency and Fermi velocity", "method": {"name": "r²SCAN", "program": "The DFT code and BoltzTraP2 26.3.1", "known_error": "In our tests on 28 metals, its plasma frequencies missed the measured ones by 13% in the median and were mostly too high, most of all in the magnets Fe and FeSn, at 1.7 and 2.6 times the measured."}, "notes": ["BoltzTraP2 interpolated the bands from 340 irreducible k-points. The sums over the Fermi surface are at 300 K, without spin–orbit coupling. The plasma frequency is Drude's, unscreened. All electrons are taken to have one mean free path λ, which isn't calculated. Correlations that make electrons heavier are left out."], "structure": {"cell": {"a": 3.179, "c": 13.956}, "sites": [["Ti", "2b", "1/3", "2/3", 0], ["Nb", "2b", "1/3", "2/3", 0.3332], ["Sn", "2b", "1/3", "2/3", 0.6651], ["C", "2a", 0, 0, 0.4221]], "relaxed_in": "r²SCAN", "starting_structure": "a calculated one from the Open Quantum Materials Database"}, "values": {"plasma_frequency_eV": 4.72, "rms_fermi_velocity_1e5_m_per_s": 4.57, "resistivity_times_mean_free_path_1e-16_ohm_m2": 12.0, "lowest_plasma_frequency_eV": 2.92, "highest_plasma_frequency_eV": 5.4, "resistivity_times_mean_free_path_along_best_axis_1e-16_ohm_m2": 9.25, "resistivity_times_mean_free_path_along_worst_axis_1e-16_ohm_m2": 29.9}, "ground_state": {"method": "r²SCAN", "program": "dft", "energy_above_hull_meV_per_atom": 0, "magnetic_order": "none"}, "notes_on_the_results": {"notes": ["The plasma frequency is 5.40 eV in the ab plane and 2.92 along c, with a root mean square of 4.72. On their own k-mesh, these sums have 0.62 states per eV and atom at the Fermi level.", "The resistivity times λ is 9.25 × 10⁻¹⁶ Ω m² in the ab plane and 29.9 along c, with a harmonic mean of 12.0."]}, "run_times": {"this_property": ["r²SCAN single point with band energies, 2 runs (8 atoms, 432 k-points): 19 s (bands at 81 k-points) and 24 s (bands at 144 k-points) on 4 vCPUs (AMD EPYC).", "r²SCAN single point with band energies, 3 runs (8 atoms, 432 k-points): from 12 s (bands at 340 k-points) to 16 s (bands at 320 k-points) on 16 vCPUs (AMD EPYC), summing to 42 s.", "BoltzTraP2, band interpolation and Boltzmann transport, 3 runs (8 atoms, 8 bands): from 6 s (144 irreducible k-points) to 8 s (340 irreducible k-points) on 4 vCPUs (AMD EPYC), summing to 22 s.", "Together these used 16 vCPU-minutes."]}}